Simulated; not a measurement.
{"formula": "Ba2CuAu3Sn4", "space_group": "P-4m2", "property": "Bader charges", "method": {"name": "r²SCAN, with Bader's analysis of the density", "program": "our DFT code", "known_error": "In our tests on over 100 crystals, our DFT code's and VASP's mean charges of an element differed by 0.01 e in the median, and by about 0.3 e at most, in perchlorates, where our DFT code's match a calculation with all the electrons."}, "notes": ["Sites are numbered by element in the order of the structure's list, and are given only where an element's atoms differ by 0.05 e or more.", "A Bader charge is not an oxidation state: in a salt it's usually smaller, and in an alloy it also counts how the atoms share the space.", "Our own script averages the atoms' charges, and gives any maximum of the density on a bond between two like atoms of a non-metal or metalloid to those atoms.", "Electrons between the atoms, as in an electride, count as an atom's unless the density has a maximum there.", "The values leave out spin–orbit coupling."], "values": {"mean_charges_e": {"Ba": 1.31, "Cu": -0.24, "Au": -1.04, "Sn": 0.18}, "charges_of_unlike_sites_e": {"Au1": -0.95, "Au2": -1.08, "Sn1": 0.28, "Sn2": 0.29, "Sn3": 0.08}, "mean_basin_volumes_Å3": {"Ba": 26.9, "Cu": 18.8, "Au": 28.1, "Sn": 25.0}}, "structure": {"cell": {"a": 4.772, "c": 11.287}, "sites": [["Ba", "2g", 0, 0.5, 0.2407], ["Cu", "1a", 0, 0, 0], ["Au", "1b", 0.5, 0.5, 0], ["Au", "2g", 0, 0.5, 0.6354], ["Sn", "1c", 0.5, 0.5, 0.5], ["Sn", "1d", 0, 0, 0.5], ["Sn", "2g", 0, 0.5, 0.8811]], "relaxed_in": "r²SCAN", "starting_structure": "a calculated one from the Alexandria database"}, "ground_state": {"method": "r²SCAN", "program": "our DFT code", "energy_above_hull_meV_per_atom": 23, "magnetic_order": "none"}, "run_times": {"this_property": ["Our DFT code, r²SCAN single point with Bader charges (10 atoms, 384 k-points): 55 s on 4 vCPUs (AMD EPYC)."]}}